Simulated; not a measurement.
{"formula": "Sn2Se3S", "space_group": "P-1", "property": "orbital make-up of the electronic states", "method": {"name": "r²SCAN+rVV10, with Löwdin's projections of the states", "program": "our DFT code", "known_error": "In our tests on 61 crystals, our DFT code and VASP agreed within 0.05 eV on a centre and 1 point on a share nine times in ten, but another choice of orbitals often changes a share by 10 to 60% of itself, and typically moves a centre by 0.1 eV, or by 0.3 for an early metal's d and 0.7 for a metal's p."}, "notes": ["Our DFT code projects the states on free atoms' orbitals, made orthogonal by Löwdin's method, and our own script averages over energy, so counts and shares are approximate.", "A shell's centre is the mean energy of the middle 80% of its filled states, over all its element's atoms, and its marks are the means around their 10% and 90% points. Its count includes its share of the bonds, so a formally empty shell has one too.", "Energies are from the valence-band top, and states are counted down to −17 eV. A shell may have gaps between its marks, so its centre is a mean and needn't be a level. Weight in a distant band can pull a mark far out, and the centre too.", "The shares of the highest filled and the lowest empty state are means over any states that are degenerate with them. Those within 0.3 eV can differ, since a flatter band nearby can outweigh that state.", "The rest of the states lies in shells that aren't named, such as most elements' outer s, or in no orbital, as between the atoms.", "These states are calculated without spin–orbit coupling, which would split Se 4p and Sn 5p."], "caution": "The crystal's structure or ground state is in some doubt; see the notes after the results.", "values": {"filled_shells": {"Sn 5s": {"electrons_per_atom": 1.2, "centre_eV": -7.48, "lower_mark_eV": -13.4, "upper_mark_eV": -5.4}, "Sn 5p": {"electrons_per_atom": 2.1, "centre_eV": null, "lower_mark_eV": null, "upper_mark_eV": -1.7}, "Se 4p": {"electrons_per_atom": 4.4, "centre_eV": -1.91, "lower_mark_eV": -5.2, "upper_mark_eV": -0.3}, "S 3p": {"electrons_per_atom": 4.6, "centre_eV": -2.21, "lower_mark_eV": -5.4, "upper_mark_eV": -0.5}}, "shares_within_0.3_eV_of_the_valence_band_top_percent": {"Se 4p": 85, "S 3p": 11, "Sn 5p": 1, "the rest": 2}, "shares_within_0.3_eV_of_the_conduction_band_bottom_percent": {"Se 4p": 43, "Sn 5s": 37, "S 3p": 12, "Sn 5p": 1, "the rest": 7}, "shares_of_the_highest_filled_state_percent": {"Se 4p": 86, "S 3p": 11, "the rest": 2}, "shares_of_the_lowest_empty_state_percent": {"Se 4p": 42, "Sn 5s": 38, "S 3p": 13, "the rest": 6}}, "structure": {"cell": {"a": 6.661, "b": 7.566, "c": 7.566, "alpha": 60.01, "beta": 73.25, "gamma": 89.72}, "sites": [["Sn", "2i", 0.0006, 0.0001, 0.2527], ["Sn", "2i", 0.001, 0.502, 0.7486], ["Se", "2i", 0.251, 0.8739, 0.9988], ["Se", "2i", 0.2525, 0.3744, 0.4983], ["Se", "2i", 0.2526, 0.3753, 0.9988], ["S", "2i", 0.2273, 0.8705, 0.5073]], "relaxed_in": "r²SCAN+rVV10", "starting_structure": "a calculated one from the Open Quantum Materials Database"}, "ground_state": {"method": "r²SCAN+rVV10", "program": "our DFT code", "energy_above_hull_meV_per_atom": 10, "magnetic_order": "none"}, "notes_on_the_results": {"notes": ["Part of Sn 5p lies far down, among the s bands, which pull its lower mark down to −12.8 eV, and can pull its centre too, which comes out at −5.22 eV, so neither is given as a value.", "The remaining notes are on the crystal's structure and ground state.", "At its size, the gap in r²SCAN+rVV10 is typically 20 to 40% too narrow, by our tests, and can be under half the real one."]}, "run_times": {"this_property": ["Our DFT code, r²SCAN+rVV10 single point with density of states (12 atoms, 5×5×5 k-mesh, 9×9×9 k-mesh for the density of states): 65 s on 16 vCPUs (AMD EPYC)."]}}